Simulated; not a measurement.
{"material": "amorphous Nb₀.₉La₀.₁O₂.₄ on GaN", "family": "amorphous insulators on GaN and silicon carbide", "design": {"channel": "GaN", "host": "Nb", "guest": "La", "share": 0.1, "nitrogen": 0}, "what": "one periodic stack of amorphous Nb₀.₉La₀.₁O₂.₄ and GaN(0001), with two interfaces", "formula": "Ga120La3Nb27H18N120O81", "method": "Quenched from the melt with the learned potential PET-MAD, and partly relaxed in r²SCAN with the channel's inner planes held. The barriers use this stack's line-up, HSE06 edges for the channel, and dielectric-dependent PBE0 edges for the vibrating glass. The channel is two mirrored halves, whose backs are capped with hydrogen and face each other across a gap.", "check_against_measurements": {"summary": "Barriers for holes were compared with 18 photoemission values from three groups, mostly of simple oxides on GaN. A change of insulator within one group's values was 0.63 eV off, against 1.03 eV for predicting no change, but among the metal oxides alone it was hardly better than predicting no change. Barriers for electrons failed the same check (1.6 eV off, no better than no change), and oxynitrides, the interface's own dipole and the other properties are unchecked.", "properties": {"barrier for holes": {"bar": "missed, with an error in a change of 0.63 eV, where 0.5 was allowed and predicting no change gives 1.03", "least_change_taken_as_resolved": "0.65 eV"}}, "failed": {"barrier for electrons": "an error in a change of 1.63 eV, against a bar of 0.50 and 1.60 for predicting no change"}}, "known_limit": "Against 12 measured cases on GaN and SiC, ten of this method's conduction edges were within about 0.8 eV, as often high as low. MgO's was about 3 eV too low, and that of an oxide of Al and Ti 1.5 eV too high. So a change in the barrier for electrons between insulators was no better than predicting none.", "caveats": ["By our own rule, a cell is partly crystallised if its cations' strongest Bragg peak is over half a perfect crystal's. Glassy ones have 0.15 to 0.4 of it, and some lie between.", "The hybrid's gaps of these glasses can miss those of real films by about 2 eV either way. Silica's is 9.9 eV against a measured 8.9 (Afanas'ev and Stesmans, 2000), and MgO's barriers on GaN are 2.3 eV for holes and 0.1 for electrons, against a measured 1.2 and 2.8 (Supardan and colleagues, 2019)."], "quench_ps": 14.1, "partly_crystallised": false, "strongest_bragg_peak_of_the_cations": 0.274, "barriers_ev": {"electrons": 0.999, "holes": 1.13}, "r2scan_gap_at_one_k_point_ev": 2.413, "largest_force_left_ev_angstrom": 0.185, "structure_from_learned_potential": {"lattice_angstrom": [[9.567, 5.524, 0.0], [-9.567, 5.524, 0.0], [0.0, 0.0, 48.676]], "sites_fractional": [["Ga", 0.0006, 0.502, 0.5759], ["Ga", 0.1686, 0.8347, 0.5745], ["Ga", 0.9955, 0.9975, 0.5749], ["Ga", 0.1659, 0.3282, 0.5778], ["Ga", 0.334, 0.6644, 0.5753], ["Ga", 0.3281, 0.1618, 0.576], ["Ga", 0.4976, 0.4986, 0.5766], ["Ga", 0.6639, 0.8343, 0.5768], ["Ga", 0.4984, 0.0, 0.577], ["Ga", 0.6652, 0.338, 0.5781], ["Ga", 0.8335, 0.6681, 0.5756], ["Ga", 0.8331, 0.1697, 0.5739], ["N", 0.1685, 0.6664, 0.5629], ["N", 0.335, 0.0001, 0.5629], ["N", 0.163, 0.1635, 0.5626], ["N", 0.3299, 0.4941, 0.5633], ["N", 0.4998, 0.8354, 0.5633], ["N", 0.4956, 0.3307, 0.5641], ["N", 0.6654, 0.6679, 0.5638], ["N", 0.8293, 0.9992, 0.5626], ["N", 0.6641, 0.1698, 0.5644], ["N", 0.8325, 0.4999, 0.5631], ["N", 0.9998, 0.8338, 0.5626], ["N", 0.0033, 0.3362, 0.564], ["Ga", 0.1671, 0.6664, 0.5228], ["Ga", 0.3339, 0.0003, 0.5228], ["Ga", 0.1664, 0.1667, 0.5229], ["Ga", 0.3327, 0.4985, 0.5232], ["Ga", 0.5003, 0.834, 0.5231], ["Ga", 0.4995, 0.333, 0.5235], ["Ga", 0.6664, 0.667, 0.5233], ["Ga", 0.8326, 0.9992, 0.5227], ["Ga", 0.6656, 0.1674, 0.5234], ["Ga", 0.8329, 0.4996, 0.5231], ["Ga", 0.9998, 0.8334, 0.5226], ["Ga", 0.0017, 0.3344, 0.5232], ["N", 0.0, 0.5, 0.5099], ["N", 0.1667, 0.8333, 0.5099], ["N", 0.0, 0.0, 0.5099], ["N", 0.1667, 0.3333, 0.5099], ["N", 0.3333, 0.6667, 0.5099], ["N", 0.3333, 0.1667, 0.5099], ["N", 0.5, 0.5, 0.5099], ["N", 0.6667, 0.8333, 0.5099], ["N", 0.5, 0.0, 0.5099], ["N", 0.6667, 0.3333, 0.5099], ["N", 0.8333, 0.6667, 0.5099], ["N", 0.8333, 0.1667, 0.5099], ["Ga", 0.0, 0.5, 0.4697], ["Ga", 0.1667, 0.8333, 0.4697], ["Ga", 0.0, 0.0, 0.4697], ["Ga", 0.1667, 0.3333, 0.4697], ["Ga", 0.3333, 0.6667, 0.4697], ["Ga", 0.3333, 0.1667, 0.4697], ["Ga", 0.5, 0.5, 0.4697], ["Ga", 0.6667, 0.8333, 0.4697], ["Ga", 0.5, 0.0, 0.4697], ["Ga", 0.6667, 0.3333, 0.4697], ["Ga", 0.8333, 0.6667, 0.4697], ["Ga", 0.8333, 0.1667, 0.4697], ["N", 0.1667, 0.6667, 0.4566], ["N", 0.3333, 1.0, 0.4566], ["N", 0.1667, 0.1667, 0.4566], ["N", 0.3333, 0.5, 0.4566], ["N", 0.5, 0.8333, 0.4566], ["N", 0.5, 0.3333, 0.4566], ["N", 0.6667, 0.6667, 0.4566], ["N", 0.8333, 1.0, 0.4566], ["N", 0.6667, 0.1667, 0.4566], ["N", 0.8333, 0.5, 0.4566], ["N", 0.0, 0.8333, 0.4566], ["N", 1.0, 0.3333, 0.4566], ["Ga", 0.1667, 0.6667, 0.4164], ["Ga", 0.3333, 1.0, 0.4164], ["Ga", 0.1667, 0.1667, 0.4164], ["Ga", 0.3333, 0.5, 0.4164], ["Ga", 0.5, 0.8333, 0.4164], ["Ga", 0.5, 0.3333, 0.4164], ["Ga", 0.6667, 0.6667, 0.4164], ["Ga", 0.8333, 1.0, 0.4164], ["Ga", 0.6667, 0.1667, 0.4164], ["Ga", 0.8333, 0.5, 0.4164], ["Ga", 0.0, 0.8333, 0.4164], ["Ga", 1.0, 0.3333, 0.4164], ["N", 0.0, 0.5, 0.4032], ["N", 0.1667, 0.8333, 0.4032], ["N", 0.0, 0.0, 0.4032], ["N", 0.1667, 0.3333, 0.4032], ["N", 0.3333, 0.6667, 0.4032], ["N", 0.3333, 0.1667, 0.4032], ["N", 0.5, 0.5, 0.4032], ["N", 0.6667, 0.8333, 0.4032], ["N", 0.5, 0.0, 0.4032], ["N", 0.6667, 0.3333, 0.4032], ["N", 0.8333, 0.6667, 0.4032], ["N", 0.8333, 0.1667, 0.4032], ["Ga", 0.0, 0.5, 0.363], ["Ga", 0.1667, 0.8333, 0.363], ["Ga", 0.0, 0.0, 0.363], ["Ga", 0.1667, 0.3333, 0.363], ["Ga", 0.3333, 0.6667, 0.363], ["Ga", 0.3333, 0.1667, 0.363], ["Ga", 0.5, 0.5, 0.363], ["Ga", 0.6667, 0.8333, 0.363], ["Ga", 0.5, 0.0, 0.363], ["Ga", 0.6667, 0.3333, 0.363], ["Ga", 0.8333, 0.6667, 0.363], ["Ga", 0.8333, 0.1667, 0.363], ["N", 0.1667, 0.6667, 0.3498], ["N", 0.3333, 1.0, 0.3498], ["N", 0.1667, 0.1667, 0.3498], ["N", 0.3333, 0.5, 0.3498], ["N", 0.5, 0.8333, 0.3498], ["N", 0.5, 0.3333, 0.3498], ["N", 0.6667, 0.6667, 0.3498], ["N", 0.8333, 1.0, 0.3498], ["N", 0.6667, 0.1667, 0.3498], ["N", 0.8333, 0.5, 0.3498], ["N", 0.0, 0.8333, 0.3498], ["N", 1.0, 0.3333, 0.3498], ["H", 0.3333, 1.0, 0.3289], ["H", 0.1667, 0.1667, 0.3289], ["H", 0.3333, 0.5, 0.3289], ["H", 0.5, 0.8333, 0.3289], ["H", 0.6667, 0.6667, 0.3289], ["H", 0.6667, 0.1667, 0.3289], ["H", 0.8333, 0.5, 0.3289], ["H", 0.0, 0.8333, 0.3289], ["H", 1.0, 0.3333, 0.3289], ["Ga", 0.9953, 0.5014, 0.9994], ["Ga", 0.1646, 0.8367, 0.0006], ["Ga", 0.0015, 0.0051, 0.0012], ["Ga", 0.1673, 0.3359, 0.0012], ["Ga", 0.3307, 0.6678, 0.0011], ["Ga", 0.334, 0.1701, 0.0], ["Ga", 0.4961, 0.5018, 0.9999], ["Ga", 0.6664, 0.8366, 0.9971], ["Ga", 0.5015, 0.0056, 0.9993], ["Ga", 0.6668, 0.3396, 0.0005], ["Ga", 0.8349, 0.6719, 0.0014], ["Ga", 0.8351, 0.1689, 0.0022], ["N", 0.1627, 0.6681, 0.0127], ["N", 0.3347, 0.0032, 0.0126], ["N", 0.1687, 0.1701, 0.0139], ["N", 0.3324, 0.5025, 0.0143], ["N", 0.4995, 0.8366, 0.0121], ["N", 0.4993, 0.3365, 0.0136], ["N", 0.6645, 0.67, 0.0119], ["N", 0.8317, 0.9986, 0.0136], ["N", 0.6674, 0.1726, 0.0133], ["N", 0.8321, 0.5037, 0.014], ["N", 0.9997, 0.8381, 0.0144], ["N", 0.0011, 0.3383, 0.0132], ["Ga", 0.1658, 0.6666, 0.0531], ["Ga", 0.3339, 0.0006, 0.053], ["Ga", 0.1673, 0.167, 0.0536], ["Ga", 0.3336, 0.5002, 0.0537], ["Ga", 0.5007, 0.834, 0.0526], ["Ga", 0.5, 0.3339, 0.0533], ["Ga", 0.6661, 0.6675, 0.0526], ["Ga", 0.8327, 0.9986, 0.0534], ["Ga", 0.6664, 0.1676, 0.0533], ["Ga", 0.8332, 0.5003, 0.0536], ["Ga", 0.0001, 0.834, 0.0538], ["Ga", 0.0006, 0.3345, 0.0534], ["N", 0.0, 0.5, 0.0665], ["N", 0.1667, 0.8333, 0.0665], ["N", 0.0, 0.0, 0.0665], ["N", 0.1667, 0.3333, 0.0665], ["N", 0.3333, 0.6667, 0.0665], ["N", 0.3333, 0.1667, 0.0665], ["N", 0.5, 0.5, 0.0665], ["N", 0.6667, 0.8333, 0.0665], ["N", 0.5, 0.0, 0.0665], ["N", 0.6667, 0.3333, 0.0665], ["N", 0.8333, 0.6667, 0.0665], ["N", 0.8333, 0.1667, 0.0665], ["Ga", 0.0, 0.5, 0.1067], ["Ga", 0.1667, 0.8333, 0.1067], ["Ga", 0.0, 0.0, 0.1067], ["Ga", 0.1667, 0.3333, 0.1067], ["Ga", 0.3333, 0.6667, 0.1067], ["Ga", 0.3333, 0.1667, 0.1067], ["Ga", 0.5, 0.5, 0.1067], ["Ga", 0.6667, 0.8333, 0.1067], ["Ga", 0.5, 0.0, 0.1067], ["Ga", 0.6667, 0.3333, 0.1067], ["Ga", 0.8333, 0.6667, 0.1067], ["Ga", 0.8333, 0.1667, 0.1067], ["N", 0.1667, 0.6667, 0.1199], ["N", 0.3333, 1.0, 0.1199], ["N", 0.1667, 0.1667, 0.1199], ["N", 0.3333, 0.5, 0.1199], ["N", 0.5, 0.8333, 0.1199], ["N", 0.5, 0.3333, 0.1199], ["N", 0.6667, 0.6667, 0.1199], ["N", 0.8333, 1.0, 0.1199], ["N", 0.6667, 0.1667, 0.1199], ["N", 0.8333, 0.5, 0.1199], ["N", 0.0, 0.8333, 0.1199], ["N", 1.0, 0.3333, 0.1199], ["Ga", 0.1667, 0.6667, 0.1601], ["Ga", 0.3333, 1.0, 0.1601], ["Ga", 0.1667, 0.1667, 0.1601], ["Ga", 0.3333, 0.5, 0.1601], ["Ga", 0.5, 0.8333, 0.1601], ["Ga", 0.5, 0.3333, 0.1601], ["Ga", 0.6667, 0.6667, 0.1601], ["Ga", 0.8333, 1.0, 0.1601], ["Ga", 0.6667, 0.1667, 0.1601], ["Ga", 0.8333, 0.5, 0.1601], ["Ga", 0.0, 0.8333, 0.1601], ["Ga", 1.0, 0.3333, 0.1601], ["N", 0.0, 0.5, 0.1732], ["N", 0.1667, 0.8333, 0.1732], ["N", 0.0, 0.0, 0.1732], ["N", 0.1667, 0.3333, 0.1732], ["N", 0.3333, 0.6667, 0.1732], ["N", 0.3333, 0.1667, 0.1732], ["N", 0.5, 0.5, 0.1732], ["N", 0.6667, 0.8333, 0.1732], ["N", 0.5, 0.0, 0.1732], ["N", 0.6667, 0.3333, 0.1732], ["N", 0.8333, 0.6667, 0.1732], ["N", 0.8333, 0.1667, 0.1732], ["Ga", 0.0, 0.5, 0.2134], ["Ga", 0.1667, 0.8333, 0.2134], ["Ga", 0.0, 0.0, 0.2134], ["Ga", 0.1667, 0.3333, 0.2134], ["Ga", 0.3333, 0.6667, 0.2134], ["Ga", 0.3333, 0.1667, 0.2134], ["Ga", 0.5, 0.5, 0.2134], ["Ga", 0.6667, 0.8333, 0.2134], ["Ga", 0.5, 0.0, 0.2134], ["Ga", 0.6667, 0.3333, 0.2134], ["Ga", 0.8333, 0.6667, 0.2134], ["Ga", 0.8333, 0.1667, 0.2134], ["N", 0.1667, 0.6667, 0.2266], ["N", 0.3333, 1.0, 0.2266], ["N", 0.1667, 0.1667, 0.2266], ["N", 0.3333, 0.5, 0.2266], ["N", 0.5, 0.8333, 0.2266], ["N", 0.5, 0.3333, 0.2266], ["N", 0.6667, 0.6667, 0.2266], ["N", 0.8333, 1.0, 0.2266], ["N", 0.6667, 0.1667, 0.2266], ["N", 0.8333, 0.5, 0.2266], ["N", 0.0, 0.8333, 0.2266], ["N", 1.0, 0.3333, 0.2266], ["H", 0.3333, 1.0, 0.2475], ["H", 0.1667, 0.1667, 0.2475], ["H", 0.3333, 0.5, 0.2475], ["H", 0.5, 0.8333, 0.2475], ["H", 0.6667, 0.6667, 0.2475], ["H", 0.6667, 0.1667, 0.2475], ["H", 0.8333, 0.5, 0.2475], ["H", 0.0, 0.8333, 0.2475], ["H", 1.0, 0.3333, 0.2475], ["O", 0.1382, 0.9502, 0.8154], ["O", 0.4816, 0.6199, 0.8317], ["Nb", 0.452, 0.5284, 0.7555], ["Nb", 0.5024, 0.9703, 0.6524], ["O", 0.7863, 0.7543, 0.822], ["Nb", 0.2836, 0.0692, 0.8363], ["O", 0.3155, 0.3334, 0.9216], ["O", 0.113, 0.4114, 0.8042], ["O", 0.5252, 0.4465, 0.8655], ["O", 0.7659, 0.1768, 0.9151], ["O", 0.9721, 0.9983, 0.6134], ["Nb", 0.9765, 0.89, 0.727], ["O", 0.1453, 0.0194, 0.9178], ["O", 0.0056, 0.5307, 0.614], ["O", 0.6587, 0.3718, 0.6151], ["O", 0.6603, 0.3762, 0.9626], ["O", 0.6542, 0.6705, 0.6541], ["O", 0.2814, 0.1195, 0.613], ["O", 0.8415, 0.4308, 0.9061], ["Nb", 0.6387, 0.6308, 0.8453], ["O", 0.3695, 0.5204, 0.6659], ["O", 0.5242, 0.2719, 0.9087], ["O", 0.1481, 0.8523, 0.9638], ["O", 0.8905, 0.9808, 0.7153], ["O", 0.2184, 0.7811, 0.7236], ["Nb", 0.8221, 0.0259, 0.6334], ["O", 0.5343, 0.0333, 0.9616], ["Nb", 0.1747, 0.8762, 0.6875], ["Nb", 0.6821, 0.038, 0.9426], ["Nb", 0.4957, 0.3469, 0.9403], ["O", 0.9752, 0.3165, 0.8686], ["O", 0.2007, 0.3304, 0.7085], ["O", 0.989, 0.6961, 0.9187], ["Nb", 0.9287, 0.5061, 0.6885], ["O", 0.1546, 0.8197, 0.6122], ["O", 0.3723, 0.982, 0.6762], ["O", 0.6694, 0.3017, 0.8548], ["Nb", 0.0107, 0.6788, 0.6315], ["Nb", 0.8031, 0.6736, 0.7849], ["O", 0.6283, 0.9098, 0.9105], ["O", 0.0627, 0.5026, 0.7132], ["O", 0.811, 0.2212, 0.735], ["Nb", 0.6619, 0.4143, 0.8814], ["O", 0.8495, 0.6713, 0.6138], ["Nb", 0.1549, 0.1352, 0.6352], ["Nb", 0.3, 0.5069, 0.9382], ["O", 0.3352, 0.6026, 0.7445], ["O", 0.9414, 0.6543, 0.803], ["Nb", 0.844, 0.5364, 0.9386], ["O", 0.4702, 0.1583, 0.8193], ["Nb", 0.658, 0.4991, 0.641], ["O", 0.9464, 0.4879, 0.9623], ["O", 0.4878, 0.9978, 0.6157], ["O", 0.3653, 0.4059, 0.7824], ["Nb", 0.7914, 0.3638, 0.749], ["Nb", 0.4893, 0.6552, 0.6389], ["Nb", 0.3593, 0.381, 0.6892], ["O", 0.6164, 0.6635, 0.7704], ["Nb", 0.0374, 0.5254, 0.8057], ["O", 0.6943, 0.0487, 0.6601], ["Nb", 0.1766, 0.6279, 0.7442], ["O", 0.3693, 0.6546, 0.6116], ["O", 0.6431, 0.4832, 0.8136], ["O", 0.1739, 0.3277, 0.9633], ["O", 0.8327, 0.1453, 0.9654], ["O", 0.5365, 0.3911, 0.6675], ["O", 0.9018, 0.3516, 0.6721], ["O", 0.4572, 0.7922, 0.6593], ["O", 0.1407, 0.4663, 0.917], ["O", 0.0321, 0.0245, 0.9634], ["O", 0.1842, 0.6778, 0.781], ["La", 0.958, 0.2145, 0.7018], ["O", 0.7629, 0.5345, 0.7609], ["O", 0.8615, 0.6885, 0.9637], ["O", 0.6607, 0.8553, 0.9592], ["O", 0.6713, 0.5305, 0.9216], ["O", 0.8417, 0.1672, 0.6122], ["O", 0.1067, 0.93, 0.659], ["O", 0.8387, 0.5621, 0.6591], ["O", 0.0142, 0.1878, 0.916], ["O", 0.2633, 0.2148, 0.6671], ["O", 0.9692, 0.101, 0.659], ["O", 0.0995, 0.611, 0.8389], ["O", 0.7934, 0.5917, 0.8663], ["O", 0.2378, 0.9462, 0.8645], ["Nb", 0.0246, 0.8577, 0.9385], ["Nb", 0.1449, 0.1747, 0.9355], ["O", 0.1654, 0.9982, 0.7158], ["O", 0.2444, 0.2069, 0.8461], ["O", 0.165, 0.2846, 0.6155], ["O", 0.778, 0.4331, 0.7134], ["O", 0.6696, 0.743, 0.8772], ["Nb", 0.6499, 0.3187, 0.8134], ["La", 0.0184, 0.7624, 0.8478], ["La", 0.2783, 0.4075, 0.8293], ["O", 0.844, 0.3782, 0.8126], ["O", 0.925, 0.838, 0.7638], ["O", 0.4596, 0.6211, 0.918], ["O", 0.6671, 0.8532, 0.6163], ["O", 0.3037, 0.6289, 0.9642], ["Nb", 0.658, 0.7637, 0.915], ["O", 0.6444, 0.2678, 0.7748], ["O", 0.1002, 0.6858, 0.6685], ["O", 0.848, 0.8413, 0.9235], ["Nb", 0.95, 0.3244, 0.9031], ["O", 0.9645, 0.7478, 0.705], ["O", 0.9762, 0.479, 0.7618], ["O", 0.4754, 0.4484, 0.7219], ["O", 0.4681, 0.4891, 0.9621], ["O", 0.5178, 0.5198, 0.6147], ["O", 0.3556, 0.1965, 0.9619]]}, "structure_after_r2scan": {"lattice_angstrom": [[9.567, 5.524, 0.0], [-9.567, 5.524, 0.0], [0.0, 0.0, 48.676]], "sites_fractional": [["Ga", 0.0004, 0.5026, 0.577], ["Ga", 0.1676, 0.8328, 0.5746], ["Ga", 0.9953, 0.9968, 0.5747], ["Ga", 0.1663, 0.3282, 0.5777], ["Ga", 0.3339, 0.6633, 0.5758], ["Ga", 0.3275, 0.1603, 0.5758], ["Ga", 0.497, 0.4971, 0.5766], ["Ga", 0.6658, 0.8339, 0.5767], ["Ga", 0.4979, 0.9976, 0.5772], ["Ga", 0.6646, 0.3367, 0.5779], ["Ga", 0.8332, 0.6668, 0.5765], ["Ga", 0.8329, 0.1685, 0.5742], ["N", 0.1686, 0.665, 0.5629], ["N", 0.3349, 0.9985, 0.5628], ["N", 0.1628, 0.1635, 0.5624], ["N", 0.3301, 0.4937, 0.5632], ["N", 0.4999, 0.8335, 0.5634], ["N", 0.495, 0.3295, 0.5638], ["N", 0.6653, 0.6663, 0.5639], ["N", 0.8301, 0.9997, 0.5622], ["N", 0.6636, 0.1681, 0.5644], ["N", 0.8323, 0.4992, 0.5633], ["N", 0.9989, 0.8324, 0.5626], ["N", 0.003, 0.3362, 0.5643], ["Ga", 0.1669, 0.666, 0.5231], ["Ga", 0.334, 0.0, 0.5229], ["Ga", 0.1664, 0.1668, 0.5229], ["Ga", 0.3327, 0.4986, 0.5233], ["Ga", 0.5002, 0.8337, 0.5233], ["Ga", 0.4994, 0.3329, 0.5235], ["Ga", 0.6667, 0.6668, 0.5235], ["Ga", 0.8327, 0.9995, 0.5226], ["Ga", 0.6654, 0.1671, 0.5236], ["Ga", 0.8332, 0.4998, 0.5234], ["Ga", 0.9995, 0.833, 0.5228], ["Ga", 0.0017, 0.3347, 0.5235], ["N", 0.0, 0.5, 0.5099], ["N", 0.1667, 0.8333, 0.5099], ["N", 0.0, 0.0, 0.5099], ["N", 0.1667, 0.3333, 0.5099], ["N", 0.3333, 0.6667, 0.5099], ["N", 0.3333, 0.1667, 0.5099], ["N", 0.5, 0.5, 0.5099], ["N", 0.6667, 0.8333, 0.5099], ["N", 0.5, 0.0, 0.5099], ["N", 0.6667, 0.3333, 0.5099], ["N", 0.8333, 0.6667, 0.5099], ["N", 0.8333, 0.1667, 0.5099], ["Ga", 0.0, 0.5, 0.4697], ["Ga", 0.1667, 0.8333, 0.4697], ["Ga", 0.0, 0.0, 0.4697], ["Ga", 0.1667, 0.3333, 0.4697], ["Ga", 0.3333, 0.6667, 0.4697], ["Ga", 0.3333, 0.1667, 0.4697], ["Ga", 0.5, 0.5, 0.4697], ["Ga", 0.6667, 0.8333, 0.4697], ["Ga", 0.5, 0.0, 0.4697], ["Ga", 0.6667, 0.3333, 0.4697], ["Ga", 0.8333, 0.6667, 0.4697], ["Ga", 0.8333, 0.1667, 0.4697], ["N", 0.1667, 0.6667, 0.4566], ["N", 0.3333, 1.0, 0.4566], ["N", 0.1667, 0.1667, 0.4566], ["N", 0.3333, 0.5, 0.4566], ["N", 0.5, 0.8333, 0.4566], ["N", 0.5, 0.3333, 0.4566], ["N", 0.6667, 0.6667, 0.4566], ["N", 0.8333, 1.0, 0.4566], ["N", 0.6667, 0.1667, 0.4566], ["N", 0.8333, 0.5, 0.4566], ["N", 0.0, 0.8333, 0.4566], ["N", 1.0, 0.3333, 0.4566], ["Ga", 0.1667, 0.6667, 0.4164], ["Ga", 0.3333, 1.0, 0.4164], ["Ga", 0.1667, 0.1667, 0.4164], ["Ga", 0.3333, 0.5, 0.4164], ["Ga", 0.5, 0.8333, 0.4164], ["Ga", 0.5, 0.3333, 0.4164], ["Ga", 0.6667, 0.6667, 0.4164], ["Ga", 0.8333, 1.0, 0.4164], ["Ga", 0.6667, 0.1667, 0.4164], ["Ga", 0.8333, 0.5, 0.4164], ["Ga", 0.0, 0.8333, 0.4164], ["Ga", 1.0, 0.3333, 0.4164], ["N", 0.0, 0.5, 0.4032], ["N", 0.1667, 0.8333, 0.4032], ["N", 0.0, 0.0, 0.4032], ["N", 0.1667, 0.3333, 0.4032], ["N", 0.3333, 0.6667, 0.4032], ["N", 0.3333, 0.1667, 0.4032], ["N", 0.5, 0.5, 0.4032], ["N", 0.6667, 0.8333, 0.4032], ["N", 0.5, 0.0, 0.4032], ["N", 0.6667, 0.3333, 0.4032], ["N", 0.8333, 0.6667, 0.4032], ["N", 0.8333, 0.1667, 0.4032], ["Ga", 0.0, 0.5, 0.363], ["Ga", 0.1667, 0.8333, 0.363], ["Ga", 0.0, 0.0, 0.363], ["Ga", 0.1667, 0.3333, 0.363], ["Ga", 0.3333, 0.6667, 0.363], ["Ga", 0.3333, 0.1667, 0.363], ["Ga", 0.5, 0.5, 0.363], ["Ga", 0.6667, 0.8333, 0.363], ["Ga", 0.5, 0.0, 0.363], ["Ga", 0.6667, 0.3333, 0.363], ["Ga", 0.8333, 0.6667, 0.363], ["Ga", 0.8333, 0.1667, 0.363], ["N", 0.1667, 0.6667, 0.3498], ["N", 0.3333, 1.0, 0.3498], ["N", 0.1667, 0.1667, 0.3498], ["N", 0.3333, 0.5, 0.3498], ["N", 0.5, 0.8333, 0.3498], ["N", 0.5, 0.3333, 0.3498], ["N", 0.6667, 0.6667, 0.3498], ["N", 0.8333, 1.0, 0.3498], ["N", 0.6667, 0.1667, 0.3498], ["N", 0.8333, 0.5, 0.3498], ["N", 0.0, 0.8333, 0.3498], ["N", 1.0, 0.3333, 0.3498], ["H", 0.3333, 1.0, 0.3289], ["H", 0.1667, 0.1667, 0.3289], ["H", 0.3333, 0.5, 0.3289], ["H", 0.5, 0.8333, 0.3289], ["H", 0.6667, 0.6667, 0.3289], ["H", 0.6667, 0.1667, 0.3289], ["H", 0.8333, 0.5, 0.3289], ["H", 0.0, 0.8333, 0.3289], ["H", 1.0, 0.3333, 0.3289], ["Ga", 0.997, 0.4989, 0.9996], ["Ga", 0.167, 0.8346, 0.0005], ["Ga", 0.0037, 0.0027, 0.0011], ["Ga", 0.1697, 0.3334, 0.0011], ["Ga", 0.3326, 0.6661, 0.0012], ["Ga", 0.3371, 0.1694, 0.9993], ["Ga", 0.498, 0.4998, 0.9996], ["Ga", 0.6687, 0.8347, 0.9983], ["Ga", 0.504, 0.0031, 0.9987], ["Ga", 0.6681, 0.3377, 0.0003], ["Ga", 0.8371, 0.6698, 0.0013], ["Ga", 0.8365, 0.1672, 0.0012], ["N", 0.1645, 0.6659, 0.0128], ["N", 0.3373, 0.0021, 0.0121], ["N", 0.1711, 0.1679, 0.0138], ["N", 0.3343, 0.5007, 0.0142], ["N", 0.5013, 0.835, 0.0123], ["N", 0.5011, 0.3352, 0.0134], ["N", 0.6668, 0.6677, 0.012], ["N", 0.8349, 0.9987, 0.0135], ["N", 0.6691, 0.1706, 0.0128], ["N", 0.8338, 0.5017, 0.0139], ["N", 0.0019, 0.8361, 0.0142], ["N", 0.0029, 0.3356, 0.0129], ["Ga", 0.1659, 0.6663, 0.0531], ["Ga", 0.3344, 0.0008, 0.0527], ["Ga", 0.1677, 0.1668, 0.0535], ["Ga", 0.3337, 0.4999, 0.0537], ["Ga", 0.5006, 0.834, 0.0528], ["Ga", 0.5, 0.3336, 0.0532], ["Ga", 0.6663, 0.6669, 0.0527], ["Ga", 0.8333, 0.9991, 0.0533], ["Ga", 0.6666, 0.1673, 0.053], ["Ga", 0.8333, 0.5, 0.0536], ["Ga", 0.0002, 0.8338, 0.0537], ["Ga", 0.0006, 0.334, 0.0532], ["N", 0.0, 0.5, 0.0665], ["N", 0.1667, 0.8333, 0.0665], ["N", 0.0, 0.0, 0.0665], ["N", 0.1667, 0.3333, 0.0665], ["N", 0.3333, 0.6667, 0.0665], ["N", 0.3333, 0.1667, 0.0665], ["N", 0.5, 0.5, 0.0665], ["N", 0.6667, 0.8333, 0.0665], ["N", 0.5, 0.0, 0.0665], ["N", 0.6667, 0.3333, 0.0665], ["N", 0.8333, 0.6667, 0.0665], ["N", 0.8333, 0.1667, 0.0665], ["Ga", 0.0, 0.5, 0.1067], ["Ga", 0.1667, 0.8333, 0.1067], ["Ga", 0.0, 0.0, 0.1067], ["Ga", 0.1667, 0.3333, 0.1067], ["Ga", 0.3333, 0.6667, 0.1067], ["Ga", 0.3333, 0.1667, 0.1067], ["Ga", 0.5, 0.5, 0.1067], ["Ga", 0.6667, 0.8333, 0.1067], ["Ga", 0.5, 0.0, 0.1067], ["Ga", 0.6667, 0.3333, 0.1067], ["Ga", 0.8333, 0.6667, 0.1067], ["Ga", 0.8333, 0.1667, 0.1067], ["N", 0.1667, 0.6667, 0.1199], ["N", 0.3333, 1.0, 0.1199], ["N", 0.1667, 0.1667, 0.1199], ["N", 0.3333, 0.5, 0.1199], ["N", 0.5, 0.8333, 0.1199], ["N", 0.5, 0.3333, 0.1199], ["N", 0.6667, 0.6667, 0.1199], ["N", 0.8333, 1.0, 0.1199], ["N", 0.6667, 0.1667, 0.1199], ["N", 0.8333, 0.5, 0.1199], ["N", 0.0, 0.8333, 0.1199], ["N", 1.0, 0.3333, 0.1199], ["Ga", 0.1667, 0.6667, 0.1601], ["Ga", 0.3333, 1.0, 0.1601], ["Ga", 0.1667, 0.1667, 0.1601], ["Ga", 0.3333, 0.5, 0.1601], ["Ga", 0.5, 0.8333, 0.1601], ["Ga", 0.5, 0.3333, 0.1601], ["Ga", 0.6667, 0.6667, 0.1601], ["Ga", 0.8333, 1.0, 0.1601], ["Ga", 0.6667, 0.1667, 0.1601], ["Ga", 0.8333, 0.5, 0.1601], ["Ga", 0.0, 0.8333, 0.1601], ["Ga", 1.0, 0.3333, 0.1601], ["N", 0.0, 0.5, 0.1732], ["N", 0.1667, 0.8333, 0.1732], ["N", 0.0, 0.0, 0.1732], ["N", 0.1667, 0.3333, 0.1732], ["N", 0.3333, 0.6667, 0.1732], ["N", 0.3333, 0.1667, 0.1732], ["N", 0.5, 0.5, 0.1732], ["N", 0.6667, 0.8333, 0.1732], ["N", 0.5, 0.0, 0.1732], ["N", 0.6667, 0.3333, 0.1732], ["N", 0.8333, 0.6667, 0.1732], ["N", 0.8333, 0.1667, 0.1732], ["Ga", 0.0, 0.5, 0.2134], ["Ga", 0.1667, 0.8333, 0.2134], ["Ga", 0.0, 0.0, 0.2134], ["Ga", 0.1667, 0.3333, 0.2134], ["Ga", 0.3333, 0.6667, 0.2134], ["Ga", 0.3333, 0.1667, 0.2134], ["Ga", 0.5, 0.5, 0.2134], ["Ga", 0.6667, 0.8333, 0.2134], ["Ga", 0.5, 0.0, 0.2134], ["Ga", 0.6667, 0.3333, 0.2134], ["Ga", 0.8333, 0.6667, 0.2134], ["Ga", 0.8333, 0.1667, 0.2134], ["N", 0.1667, 0.6667, 0.2266], ["N", 0.3333, 1.0, 0.2266], ["N", 0.1667, 0.1667, 0.2266], ["N", 0.3333, 0.5, 0.2266], ["N", 0.5, 0.8333, 0.2266], ["N", 0.5, 0.3333, 0.2266], ["N", 0.6667, 0.6667, 0.2266], ["N", 0.8333, 1.0, 0.2266], ["N", 0.6667, 0.1667, 0.2266], ["N", 0.8333, 0.5, 0.2266], ["N", 0.0, 0.8333, 0.2266], ["N", 1.0, 0.3333, 0.2266], ["H", 0.3333, 1.0, 0.2475], ["H", 0.1667, 0.1667, 0.2475], ["H", 0.3333, 0.5, 0.2475], ["H", 0.5, 0.8333, 0.2475], ["H", 0.6667, 0.6667, 0.2475], ["H", 0.6667, 0.1667, 0.2475], ["H", 0.8333, 0.5, 0.2475], ["H", 0.0, 0.8333, 0.2475], ["H", 1.0, 0.3333, 0.2475], ["O", 0.1117, 0.945, 0.8132], ["O", 0.4511, 0.5727, 0.8359], ["Nb", 0.4365, 0.501, 0.7552], ["Nb", 0.4971, 0.9567, 0.6525], ["O", 0.7606, 0.7155, 0.8222], ["Nb", 0.2491, 0.0701, 0.835], ["O", 0.3281, 0.3276, 0.9206], ["O", 0.0841, 0.3859, 0.8005], ["O", 0.5311, 0.4056, 0.8661], ["O", 0.7769, 0.1543, 0.9127], ["O", 0.9742, 0.9999, 0.6127], ["Nb", 0.959, 0.8666, 0.7258], ["O", 0.1549, 0.0098, 0.9185], ["O", 0.0019, 0.5352, 0.6144], ["O", 0.6552, 0.3672, 0.6147], ["O", 0.6636, 0.3704, 0.9624], ["O", 0.6343, 0.6575, 0.654], ["O", 0.2756, 0.1146, 0.6121], ["O", 0.8422, 0.4119, 0.9072], ["Nb", 0.6119, 0.5824, 0.8453], ["O", 0.3416, 0.4869, 0.6663], ["O", 0.5445, 0.2611, 0.9092], ["O", 0.1515, 0.8397, 0.9634], ["O", 0.8733, 0.9553, 0.7124], ["O", 0.2141, 0.7618, 0.7196], ["Nb", 0.8181, 0.0236, 0.6337], ["O", 0.5381, 0.0195, 0.9608], ["Nb", 0.1657, 0.8565, 0.6873], ["Nb", 0.6854, 0.0196, 0.9426], ["Nb", 0.503, 0.3443, 0.9377], ["O", 0.9944, 0.3173, 0.87], ["O", 0.1789, 0.293, 0.7078], ["O", 0.9877, 0.6821, 0.9187], ["Nb", 0.9141, 0.4849, 0.6883], ["O", 0.152, 0.8162, 0.6117], ["O", 0.3616, 0.9645, 0.6748], ["O", 0.6859, 0.2797, 0.849], ["Nb", 0.0083, 0.6847, 0.633], ["Nb", 0.7771, 0.6521, 0.7838], ["O", 0.6356, 0.8913, 0.9101], ["O", 0.06, 0.4782, 0.7097], ["O", 0.7993, 0.2043, 0.7391], ["Nb", 0.6808, 0.3814, 0.8783], ["O", 0.8439, 0.6705, 0.6145], ["Nb", 0.1503, 0.134, 0.6341], ["Nb", 0.3092, 0.503, 0.9394], ["O", 0.3223, 0.5728, 0.7407], ["O", 0.9269, 0.6353, 0.8004], ["Nb", 0.8434, 0.5248, 0.9392], ["O", 0.4396, 0.1466, 0.8203], ["Nb", 0.6513, 0.4903, 0.6412], ["O", 0.949, 0.4794, 0.9624], ["O", 0.487, 0.987, 0.6158], ["O", 0.3439, 0.382, 0.7809], ["Nb", 0.7733, 0.3419, 0.7531], ["Nb", 0.4605, 0.6225, 0.6408], ["Nb", 0.3407, 0.3483, 0.6901], ["O", 0.5964, 0.6431, 0.7719], ["Nb", 0.0277, 0.517, 0.7986], ["O", 0.6901, 0.0361, 0.6611], ["Nb", 0.1702, 0.6061, 0.7398], ["O", 0.3597, 0.6446, 0.6121], ["O", 0.6235, 0.4547, 0.8123], ["O", 0.1829, 0.3214, 0.9633], ["O", 0.8359, 0.1445, 0.9641], ["O", 0.5279, 0.3784, 0.6665], ["O", 0.8767, 0.3267, 0.6716], ["O", 0.4529, 0.7783, 0.6592], ["O", 0.1445, 0.4555, 0.9188], ["O", 0.0377, 0.0152, 0.9634], ["O", 0.1861, 0.6608, 0.7776], ["La", 0.9351, 0.1933, 0.7025], ["O", 0.7328, 0.508, 0.7606], ["O", 0.8647, 0.68, 0.9635], ["O", 0.6716, 0.8522, 0.9604], ["O", 0.671, 0.524, 0.9219], ["O", 0.8399, 0.1654, 0.6123], ["O", 0.0818, 0.8877, 0.6576], ["O", 0.8297, 0.5503, 0.6593], ["O", 0.0308, 0.1802, 0.9165], ["O", 0.2575, 0.186, 0.6668], ["O", 0.9721, 0.0987, 0.6584], ["O", 0.09, 0.5861, 0.834], ["O", 0.7971, 0.5599, 0.8648], ["O", 0.2048, 0.944, 0.8625], ["Nb", 0.029, 0.8462, 0.9381], ["Nb", 0.1606, 0.1659, 0.9368], ["O", 0.1498, 0.9758, 0.7147], ["O", 0.2092, 0.2085, 0.8445], ["O", 0.1687, 0.289, 0.6156], ["O", 0.7782, 0.4145, 0.7155], ["O", 0.6694, 0.7099, 0.8763], ["Nb", 0.6193, 0.2868, 0.8095], ["La", 0.0055, 0.7447, 0.8438], ["La", 0.2036, 0.4061, 0.8385], ["O", 0.818, 0.3559, 0.7964], ["O", 0.8987, 0.8139, 0.7623], ["O", 0.4602, 0.6122, 0.9169], ["O", 0.6799, 0.8592, 0.6148], ["O", 0.313, 0.6291, 0.9642], ["Nb", 0.6641, 0.7432, 0.9131], ["O", 0.5929, 0.2334, 0.7719], ["O", 0.0908, 0.6659, 0.6686], ["O", 0.8538, 0.8312, 0.9227], ["Nb", 0.9578, 0.308, 0.9051], ["O", 0.9504, 0.7232, 0.7051], ["O", 0.9741, 0.4848, 0.7564], ["O", 0.4563, 0.4124, 0.7218], ["O", 0.4726, 0.4855, 0.9619], ["O", 0.506, 0.5066, 0.6146], ["O", 0.3579, 0.1928, 0.9611]]}, "definitions": "The barrier for holes is the channel's valence edge less the insulator's, and that for electrons is the insulator's conduction edge less the channel's. By our own rule, the glass's valence edge passes over one filled level for every 20 anions, which in oxides usually puts it 0.2 to 0.7 eV under the highest, and with nitrogen can put it further. Its conduction edge passes over up to as many empty levels that are spread over fewer than ten atoms.", "run_times": ["r²SCAN and HSE06 on the channel's crystal (4 atoms): 11 s on 16 vCPUs (Intel Xeon).", "melt, quench and vibrations of the glass with PET-MAD, 6 runs (102 atoms): 761 to 2,335 s each on 4 vCPUs (AMD EPYC, Intel Xeon).", "r²SCAN relaxation of the glass in the DFT code, 6 runs (102 atoms): 216 to 1,239 s each on 16 vCPUs (AMD EPYC, Intel Xeon).", "levels of the glass in the DFT code, once with HSE06 and twice with dielectric-dependent PBE0, 6 runs (102 atoms): 311 to 1,180 s each on 16 vCPUs (AMD EPYC, Intel Xeon).", "melt and quench of the insulator on the channel with PET-MAD, 10 runs (279 atoms): 1,283 to 3,893 s each on 16 vCPUs (AMD EPYC).", "r²SCAN relaxation of the stack in the DFT code, 10 runs (369 atoms): 440 to 789 s each on 16 vCPUs (AMD EPYC, Intel Xeon)."]}